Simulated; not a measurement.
{"formula": "Si3H", "space_group": "R-3m", "property": "refractive index and optical absorption", "method": {"name": "r²SCAN+rVV10 by independent particles, moved to HSE06's gap, without excitons, local fields, phonons or spin–orbit coupling", "program": "dft", "known_error": "In our tests on 54 crystals with direct gaps over 1.2 eV, it missed the refractive index measured below the gap by 3% on average, while Abbe numbers were about a quarter too high, and absorption near the edge was often only half the measured."}, "notes": ["Local fields would lower the index and the absorption most for light polarised perpendicular to its layers. In our tests on four layered semiconductors, that index less the one within the layers was 0.2 to 0.6 too high, so a large birefringence may be half the real one, and a small one many times too small or of the wrong sign.", "The onsets share the error of HSE06's gap. In our tests on 150 semiconductors to which it gave 1 to 4 eV, HSE06 missed the measured gap by 0.3 eV on average, and was up to about 1 eV too narrow in ionic ones."], "caution": "Some of these results are doubtful; see the notes after them.", "structure": {"cell": {"a": 3.84, "c": 33.631}, "sites": [["Si", "6c", 0, 0, 0.0844], ["Si", "6c", 0, 0, 0.1548], ["Si", "6c", 0, 0, 0.2716], ["H", "6c", 0, 0, 0.3159]], "relaxed_in": "r²SCAN+rVV10", "starting_structure": "a calculated one from the Materials Project"}, "values": {"refractive_index_at_long_wavelengths": 2.9, "electronic_permittivity": 8.41, "refractive_index_at_589_nm": 3.19, "refractive_index_at_589_nm_by_polarisation": {"across c": 3.33, "along c": 2.88}, "birefringence_at_long_wavelengths": 0.319, "birefringence_at_589_nm": 0.453, "abbe_number": null, "onset_of_direct_absorption_at_1_per_μm_eV": 3.22, "onset_above_band_gap_eV": 1.77, "onset_of_direct_absorption_at_10_per_μm_eV": 3.32, "direct_absorption_at_589_nm_per_μm": 0.0093, "efficiency_of_an_ideal_solar_cell_0.5_μm_thick_by_direct_absorption_percent": 1.7}, "ground_state": {"method": "r²SCAN+rVV10", "program": "dft", "energy_above_hull_meV_per_atom": 37, "magnetic_order": "none"}, "notes_on_the_results": {"notes": ["Every transition is moved up by 0.38 eV, which makes the least direct gap 2.09 eV, as in HSE06. The band gap in HSE06 is 1.45 eV, and without phonons nothing is absorbed between the two.", "The transition across r²SCAN+rVV10's least direct gap, at Γ, is weak: its Kane energy 2|p|²/m is 0.02 eV, as a mean over polarisations (0.03 across c and 0.00 along c). That is summed over the 2 transitions within about 0.03 eV of the lowest. The first transition at that point whose mean Kane energy is 1 eV or more lies 1.16 eV higher.", "Direct absorption that is under 1 per μm, but can still matter in a thick piece, begins at the least direct gap of 2.09 eV.", "Some polarisation reaches 1 per μm at 3.13 eV, and at 3.23 eV all of them do, a spread of 0.10 eV. By axis, it is first reached at 3.23 eV across c and 3.13 eV along c.", "Up to 9 eV, the mean ε₂, smoothed by 0.1 eV, has peaks of 27 at 4.2 eV and 21 at 4.8 eV.", "Light of 589 nm lies above the direct gap, so the index there is the real part of a complex one, which we haven't tested and which can change fast with the wavelength. The mean index rises by 0.2533 from 656 to 486 nm, for an Abbe number of 8.6, which doesn't count, since the crystal absorbs at or near those wavelengths.", "Sunlight (AM1.5G) offers 30.9 mA/cm² above the band gap of 1.45 eV, of which a film 500 nm thick on a mirror, with no reflection at its front, absorbs 1.7 by direct transitions. With only the radiative loss of a perfect absorber with that gap, a film's efficiency would be 1.7%. With so indirect a gap a real film also absorbs with a phonon's help, as silicon does, and could be far more efficient.", "The remaining notes are on the crystal's structure and ground state.", "At its size, the gap in r²SCAN+rVV10 is typically 20 to 40% too narrow, by our tests, and can be under half the real one."]}, "run_times": {"this_property": ["HSE06 single point with band energies (8 atoms, 98 k-points, bands at 2 k-points): 13 s on 16 vCPUs (Intel Xeon).", "r²SCAN+rVV10 single point with independent-particle optics (8 atoms, 128 k-points, 42 bands, k·p interpolation between the k-points): 12 s on 4 vCPUs (AMD EPYC).", "r²SCAN+rVV10 single point with independent-particle optics (8 atoms, 128 k-points, 1 k-point for the optics, 13 empty bands): 6 s on 4 vCPUs (AMD EPYC).", "Together these used 4.7 vCPU-minutes."]}}